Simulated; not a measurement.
{"formula": "NiPd12Cu6", "space_group": "R-3", "property": "relaxed structure and formation energy", "method": {"name": "r²SCAN", "program": "dft", "known_error": "On magnetic metals in our tests, it missed measured formation enthalpies by 0.08 eV per atom and volumes by 2% on average. Its competing phases and elements may have used any of our builds. Put on one zero, their energies agreed within 0.13 meV per atom in nine of ten, but about one magnetic run in fifty ended in another state."}, "notes": ["A learned potential took the relaxation's first steps, and DFT finished it. No distortion of lower symmetry was looked for, except any that an order of spins or orbitals brings, so the crystal may be unstable against one.", "The hull is built from a list of measured and predicted phases of these elements, in the same method. Most of those were relaxed by a learned potential and then loosely by DFT, which in a few left the potential's cell as it was.", "In our tests the cohesive energies of 22 transition metals missed by 0.4 eV per atom on average, and a compound carries its elements' errors in proportion.", "The states at the Fermi level are averaged over about 0.1 eV.", "A label such as Pd1 counts that element's sites, in the structure's order.", "The formation energy is relative to ferromagnetic fcc Ni, fcc Pd (ferromagnetic in r²SCAN, unlike the real metal; the moments lower that metal by about 10 meV per Pd atom) and fcc Cu.", "Our list of phases has no other structure of this formula, so none was compared.", "r²SCAN can give a metal moments that are too large, or that the real one lacks, and can choose the wrong order."], "caution": "Some of these results are doubtful; see the notes after them.", "values": {"formation_energy_eV_per_atom": -0.056, "energy_above_hull_meV_per_atom": 26, "cohesive_energy_eV_per_atom": 4.12, "band_gap_eV": 0.0, "states_at_fermi_level_per_eV_per_atom": 0.77, "unenhanced_sommerfeld_coefficient_mJ_per_K2_per_mol_of_atoms": 1.82, "density_g_per_cm3": 10.9, "volume_Å3_per_atom": 13.77, "magnetic_order": "ferromagnetic", "kind_of_order_is_decided_in_this_method": false, "net_moment_μB_per_formula_unit": 2.98, "dimensions_of_bonding": 3, "is_polar": false, "nearest_neighbours_Å": {"Pd–Cu": 2.66, "Pd–Pd": 2.66, "Ni–Pd": 2.69}, "neighbours": {"Ni": "12 Pd (6 at 2.69 and 6 at 2.72 Å) [cuboctahedron]", "Pd1": "7 Pd at 2.66 to 2.73 Å, 4 Cu at 2.66 to 2.72 Å and 1 Ni at 2.69 Å [cuboctahedron]", "Pd2": "6 Pd at 2.66 to 2.73 Å, 5 Cu at 2.66 to 2.70 Å and 1 Ni at 2.72 Å [cuboctahedron]", "Cu": "9 Pd at 2.66 to 2.72 Å and 3 Cu (2 at 2.68 and 1 at 2.70 Å) [cuboctahedron]"}, "shortest_distances_of_other_pairs_Å": {"Ni–Cu": 3.8}, "lowest_mixture_of_other_formulas": [{"formula": "PdCu", "space_group": "Pm-3m", "share_of_atoms": 0.632, "formation_energy_eV_per_atom": -0.124, "structure_is_from": "the Materials Project"}, {"formula": "NiPd3", "space_group": "P4/mmm", "share_of_atoms": 0.21, "formation_energy_eV_per_atom": -0.023, "structure_is_by_analogy": true}, {"formula": "Pd", "share_of_atoms": 0.158}], "energy_above_that_mixture_meV_per_atom": 26}, "structure": {"cell": {"a": 11.731, "c": 6.584}, "sites": [["Ni", "3a", 0, 0, 0], ["Pd", "18f", 0.0152, 0.1408, 0.6677], ["Pd", "18f", 0.0676, 0.5609, 0.6704], ["Cu", "18f", 0.035, 0.2813, 0.3315]], "relaxed_in": "r²SCAN", "before_relaxation": {"source": "a calculated one from the Alexandria database", "space_group": "R-3", "cell": {"a": 11.86, "c": 6.658}, "sites": [["Ni", "3a", 0, 0, 0], ["Pd", "18f", 0.0153, 0.1411, 0.667], ["Pd", "18f", 0.0689, 0.5613, 0.6699], ["Cu", "18f", 0.0348, 0.2814, 0.3323]]}}, "notes_on_the_results": {"notes": ["Opposed spins lay about as low or lower in the rougher runs, and that order may not have been relaxed in the structure by which parallel spins then gained, so the kind of order isn't decided."]}, "run_times": {"relaxation_and_ground_state": ["The learned potential PET-OMat, first guess at the structure, which DFT may not use (19 atoms): 14 s on 4 vCPUs (Intel Xeon).", "r²SCAN single point (19 atoms, 32 k-points, spin-polarised): 50 s on 4 vCPUs (Intel Xeon).", "r²SCAN single point, 7 runs: from 15 s (19 atoms, 200 k-points, light settings) to 8.2 min (38 atoms, 180 k-points, spin-polarised) on 16 vCPUs, summing to 25 min.", "r²SCAN relaxation (19 atoms, 175 k-points, spin-polarised, 4 steps): 3.0 min on 16 vCPUs (Intel Xeon).", "r²SCAN single point, 4 runs (spin-polarised): from 91 s (38 atoms, 100 k-points, light settings) to 2.4 min (19 atoms, 392 k-points) on 16 vCPUs (Intel Xeon), summing to 7.0 min.", "r²SCAN relaxation, 2 runs (38 atoms, 80 k-points, spin-polarised): 6.5 min (9 steps) and 8.4 min (4 steps) on 16 vCPUs.", "r²SCAN single point with band energies, 2 runs (19 atoms, 360 k-points, bands at 227 k-points, spin-polarised): 7.0 to 7.9 min each on 16 vCPUs (Intel Xeon).", "Together these used 17 vCPU-hours."]}}